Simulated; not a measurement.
{"formula": "EuCoTeO6", "space_group": "P-31c", "property": "Bader charges", "method": {"name": "r²SCAN+U (U = 2.3 eV on Co), with Bader's analysis of the density", "program": "our DFT code", "known_error": "In our tests on over 100 crystals, our DFT code's and VASP's mean charges of an element differed by 0.01 e in the median, and by about 0.3 e at most, in perchlorates, where our DFT code's match a calculation with all the electrons."}, "notes": ["A Bader charge is not an oxidation state: in a salt it's usually smaller, and in an alloy it also counts how the atoms share the space.", "Our own script averages the atoms' charges, and gives any maximum of the density on a bond between two like atoms of a non-metal or metalloid to those atoms.", "The values leave out spin–orbit coupling.", "The remaining notes are on the crystal's structure and ground state.", "r²SCAN puts Eu's filled 4f levels too high, which narrows the gap of a compound of divalent Eu or closes it, and its volume can be 5% too small. It also binds trivalent Eu too weakly, by about 0.6 eV for each Eu atom beyond its usual error, in our test against measurement.", "Beside the open 4f shell of trivalent Ce, Eu or Yb, the gap in r²SCAN+U usually opens at the 4f levels, and was 4 to 8 times too narrow in our tests on five oxides.", "r²SCAN+U can choose the wrong magnetic order, or give one to a crystal that really has none."], "caution": "The crystal's structure or ground state is in some doubt; see the notes after the results.", "structure": {"cell": {"a": 5.023, "c": 10.108}, "sites": [["Eu", "2b", 0, 0, 0], ["Co", "2c", "1/3", "2/3", 0.25], ["Te", "2d", "2/3", "1/3", 0.25], ["O", "12i", 0.0027, 0.3693, 0.1443]], "relaxed_in": "r²SCAN+U (U = 2.3 eV on Co)", "starting_structure": "a guess, made by putting other elements into another crystal's structure, and relaxing or resizing it with learned potentials"}, "values": {"mean_charges_e": {"Eu": 2.21, "Co": 1.55, "Te": 3.42, "O": -1.2}, "mean_basin_volumes_Å3": {"Eu": 15.7, "Co": 7.1, "Te": 8.5, "O": 13.2}}, "ground_state": {"method": "r²SCAN+U", "program": "our DFT code", "energy_above_hull_meV_per_atom": 0, "magnetic_order": "antiferromagnetic"}, "notes_on_the_results": {"notes": ["The remaining notes are on the crystal's structure and ground state.", "Its Eu has a moment of about 6 μB, which marks it as trivalent, or nearly so. The real trivalent ion has no moment in its ground state, since its orbital moment, which is left out here, cancels its spin. r²SCAN+U also puts its one empty majority-spin 4f level at or just above the Fermi level, which closes any real gap or makes it far too narrow.", "A distortion to a lower symmetry strains the crystal by up to 0.5% and shifts atoms by up to 0.01 Å, which is averaged out in the structure that is given."]}, "run_times": {"this_property": ["Our DFT code, r²SCAN+U single point with Bader charges (18 atoms, 180 k-points, spin-polarised): 11 min on 16 vCPUs (Intel Xeon)."]}}